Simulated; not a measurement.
{"series": "exchange with a surface group, as the face changes (reaction: AsH₃(g) + CH₃* → AsH₂* + CH₄(g); crystal: InP; cover of the other sites: none; other atom's group: H; at a surface In atom)", "what_changes": "the face", "about": "These values are gathered from the members' own records, and the series may have further members that aren't given here. A pair of members is compared in the methods that have both. The methods disagree on it if two put it in opposite orders, each by more than any stated margin, and it's otherwise too close to tell if one is within that margin. Signs are counted likewise. A percentage is null where the mean size is within the margin. Agreement between methods doesn't show that they're right.", "quantities": [{"quantity": "the barrier from the lowest earlier minimum on the surface to the saddle, in eV", "methods_and_checks": ["Plane-wave PAW DFT on slabs in the DFT code, with no zero-point terms. A learned potential proposed the structures, r²SCAN+rVV10 converged them, and any other method is a single point on those. This sort of step hasn't been checked against measurements. Where 17 of our saddles' energies from the gas were set against experiments, mostly for small molecules on silicon and metals, r²SCAN+rVV10 was off by 0.38 eV on average (70% of their mean size), and too low in 16. On the same structures the error was 0.30 eV (55%) in rev-vdW-DF2, 0.28 eV (51%) in RPBE. RPBE has no dispersion term, so can put a state that dispersion binds, as it does a large adsorbed molecule, far too high. The methods' agreement is therefore also counted without it."], "members": [{"member": "(001)-2×4 with mixed dimers", "r²SCAN+rVV10": 1.23, "HSE06-D3(BJ)": 1.28, "rev-vdW-DF2": 1.26, "RPBE": 1.45}, {"member": "(110)", "r²SCAN+rVV10": 0.86, "HSE06-D3(BJ)": 0.92, "rev-vdW-DF2": 0.87, "RPBE": 0.97, "ωB97M-V": 1.12}, {"member": "(111)A-2×2", "r²SCAN+rVV10": 0.8, "HSE06-D3(BJ)": 0.84, "rev-vdW-DF2": 0.82, "RPBE": 0.94, "ωB97M-V": 1.06}], "agreement": {"margin": 0.03, "all methods but RPBE": {"on_each_member's_sign": {"agree": 3, "disagree": 0}, "on_each_pair's_order": {"agree": 3, "disagree": 0}}, "all methods": {"on_each_member's_sign": {"agree": 3, "disagree": 0}, "on_each_pair's_order": {"agree": 2, "disagree": 0, "too_close_to_tell": 1}}, "HSE06-D3(BJ) against r²SCAN+rVV10": {"on_each_member's_sign": {"agree": 3, "disagree": 0}, "on_each_pair's_order": {"agree": 3, "disagree": 0}, "mean_difference": 0.05, "mean_absolute_difference_as_percent_of_the_mean_size": 5.2, "mean_absolute_difference_in_changes_between_members_as_percent_of_their_mean_size": 4.7}, "rev-vdW-DF2 against r²SCAN+rVV10": {"on_each_member's_sign": {"agree": 3, "disagree": 0}, "on_each_pair's_order": {"agree": 3, "disagree": 0}, "mean_difference": 0.02, "mean_absolute_difference_as_percent_of_the_mean_size": 2.1, "mean_absolute_difference_in_changes_between_members_as_percent_of_their_mean_size": 4.7}, "ωB97M-V against r²SCAN+rVV10": {"on_each_member's_sign": {"agree": 2, "disagree": 0}, "on_each_pair's_order": {"agree": 1, "disagree": 0}, "mean_difference": 0.26, "mean_absolute_difference_as_percent_of_the_mean_size": 31.3, "mean_absolute_difference_in_changes_between_members_as_percent_of_their_mean_size": 0.0}, "RPBE against r²SCAN+rVV10": {"on_each_member's_sign": {"agree": 3, "disagree": 0}, "on_each_pair's_order": {"agree": 2, "disagree": 0, "too_close_to_tell": 1}, "mean_difference": 0.157, "mean_absolute_difference_as_percent_of_the_mean_size": 16.3, "mean_absolute_difference_in_changes_between_members_as_percent_of_their_mean_size": 25.6}}}, {"quantity": "the largest rise on the whole way from the reactants to the products, any desorption included, in eV", "methods_and_checks": ["Plane-wave PAW DFT on slabs in the DFT code, with no zero-point terms. A learned potential proposed the structures, r²SCAN+rVV10 converged them, and any other method is a single point on those. This sort of step hasn't been checked against measurements. Where 17 of our saddles' energies from the gas were set against experiments, mostly for small molecules on silicon and metals, r²SCAN+rVV10 was off by 0.38 eV on average (70% of their mean size), and too low in 16. On the same structures the error was 0.30 eV (55%) in rev-vdW-DF2, 0.28 eV (51%) in RPBE. RPBE has no dispersion term, so can put a state that dispersion binds, as it does a large adsorbed molecule, far too high. The methods' agreement is therefore also counted without it."], "members": [{"member": "(001)-2×4 with mixed dimers", "r²SCAN+rVV10": 1.23, "HSE06-D3(BJ)": 1.28, "rev-vdW-DF2": 1.26, "RPBE": 1.61}, {"member": "(110)", "r²SCAN+rVV10": 0.86, "HSE06-D3(BJ)": 0.92, "rev-vdW-DF2": 0.87, "RPBE": 0.97, "ωB97M-V": 1.12}, {"member": "(111)A-2×2", "r²SCAN+rVV10": 0.8, "HSE06-D3(BJ)": 0.84, "rev-vdW-DF2": 0.82, "RPBE": 0.94, "ωB97M-V": 1.06}], "agreement": {"margin": 0.03, "all methods but RPBE": {"on_each_member's_sign": {"agree": 3, "disagree": 0}, "on_each_pair's_order": {"agree": 3, "disagree": 0}}, "all methods": {"on_each_member's_sign": {"agree": 3, "disagree": 0}, "on_each_pair's_order": {"agree": 2, "disagree": 0, "too_close_to_tell": 1}}, "HSE06-D3(BJ) against r²SCAN+rVV10": {"on_each_member's_sign": {"agree": 3, "disagree": 0}, "on_each_pair's_order": {"agree": 3, "disagree": 0}, "mean_difference": 0.05, "mean_absolute_difference_as_percent_of_the_mean_size": 5.2, "mean_absolute_difference_in_changes_between_members_as_percent_of_their_mean_size": 4.7}, "rev-vdW-DF2 against r²SCAN+rVV10": {"on_each_member's_sign": {"agree": 3, "disagree": 0}, "on_each_pair's_order": {"agree": 3, "disagree": 0}, "mean_difference": 0.02, "mean_absolute_difference_as_percent_of_the_mean_size": 2.1, "mean_absolute_difference_in_changes_between_members_as_percent_of_their_mean_size": 4.7}, "ωB97M-V against r²SCAN+rVV10": {"on_each_member's_sign": {"agree": 2, "disagree": 0}, "on_each_pair's_order": {"agree": 1, "disagree": 0}, "mean_difference": 0.26, "mean_absolute_difference_as_percent_of_the_mean_size": 31.3, "mean_absolute_difference_in_changes_between_members_as_percent_of_their_mean_size": 0.0}, "RPBE against r²SCAN+rVV10": {"on_each_member's_sign": {"agree": 3, "disagree": 0}, "on_each_pair's_order": {"agree": 2, "disagree": 0, "too_close_to_tell": 1}, "mean_difference": 0.21, "mean_absolute_difference_as_percent_of_the_mean_size": 21.8, "mean_absolute_difference_in_changes_between_members_as_percent_of_their_mean_size": 62.8}}}, {"quantity": "the saddle's energy from the gas, in eV", "methods_and_checks": ["Plane-wave PAW DFT on slabs in the DFT code, with no zero-point terms. A learned potential proposed the structures, r²SCAN+rVV10 converged them, and any other method is a single point on those. This sort of step hasn't been checked against measurements. Where 17 of our saddles' energies from the gas were set against experiments, mostly for small molecules on silicon and metals, r²SCAN+rVV10 was off by 0.38 eV on average (70% of their mean size), and too low in 16. On the same structures the error was 0.30 eV (55%) in rev-vdW-DF2, 0.28 eV (51%) in RPBE. RPBE has no dispersion term, so can put a state that dispersion binds, as it does a large adsorbed molecule, far too high. The methods' agreement is therefore also counted without it."], "members": [{"member": "(001)-2×4 with mixed dimers", "r²SCAN+rVV10": 0.95, "HSE06-D3(BJ)": 0.86, "rev-vdW-DF2": 1.03, "RPBE": 1.61}, {"member": "(110)", "r²SCAN+rVV10": 0.16, "HSE06-D3(BJ)": 0.05, "rev-vdW-DF2": 0.31, "RPBE": 0.9, "ωB97M-V": 0.38}, {"member": "(111)A-2×2", "r²SCAN+rVV10": 0.33, "HSE06-D3(BJ)": 0.25, "rev-vdW-DF2": 0.46, "RPBE": 0.94, "ωB97M-V": 0.58}], "agreement": {"margin": 0.03, "all methods but RPBE": {"on_each_member's_sign": {"agree": 3, "disagree": 0}, "on_each_pair's_order": {"agree": 3, "disagree": 0}}, "all methods": {"on_each_member's_sign": {"agree": 3, "disagree": 0}, "on_each_pair's_order": {"agree": 3, "disagree": 0}}, "HSE06-D3(BJ) against r²SCAN+rVV10": {"on_each_member's_sign": {"agree": 3, "disagree": 0}, "on_each_pair's_order": {"agree": 3, "disagree": 0}, "mean_difference": -0.0933, "mean_absolute_difference_as_percent_of_the_mean_size": 19.4, "mean_absolute_difference_in_changes_between_members_as_percent_of_their_mean_size": 3.8}, "rev-vdW-DF2 against r²SCAN+rVV10": {"on_each_member's_sign": {"agree": 3, "disagree": 0}, "on_each_pair's_order": {"agree": 3, "disagree": 0}, "mean_difference": 0.12, "mean_absolute_difference_as_percent_of_the_mean_size": 25.0, "mean_absolute_difference_in_changes_between_members_as_percent_of_their_mean_size": 8.9}, "ωB97M-V against r²SCAN+rVV10": {"on_each_member's_sign": {"agree": 2, "disagree": 0}, "on_each_pair's_order": {"agree": 1, "disagree": 0}, "mean_difference": 0.235, "mean_absolute_difference_as_percent_of_the_mean_size": 95.9, "mean_absolute_difference_in_changes_between_members_as_percent_of_their_mean_size": 17.6}, "RPBE against r²SCAN+rVV10": {"on_each_member's_sign": {"agree": 3, "disagree": 0}, "on_each_pair's_order": {"agree": 3, "disagree": 0}, "mean_difference": 0.67, "mean_absolute_difference_as_percent_of_the_mean_size": 139.6, "mean_absolute_difference_in_changes_between_members_as_percent_of_their_mean_size": 16.5}}}, {"quantity": "the adsorption energy, in eV", "methods_and_checks": ["Plane-wave PAW DFT on slabs in the DFT code, with no zero-point terms. A learned potential proposed the structures, r²SCAN+rVV10 converged them, and any other method is a single point on those. This sort of step hasn't been checked against measurements. Where 17 of our saddles' energies from the gas were set against experiments, mostly for small molecules on silicon and metals, r²SCAN+rVV10 was off by 0.38 eV on average (70% of their mean size), and too low in 16. On the same structures the error was 0.30 eV (55%) in rev-vdW-DF2, 0.28 eV (51%) in RPBE. RPBE has no dispersion term, so can put a state that dispersion binds, as it does a large adsorbed molecule, far too high. The methods' agreement is therefore also counted without it."], "members": [{"member": "(001)-2×4 with mixed dimers", "r²SCAN+rVV10": -0.28, "HSE06-D3(BJ)": -0.42, "rev-vdW-DF2": -0.23, "RPBE": 0.16}, {"member": "(110)", "r²SCAN+rVV10": -0.7, "HSE06-D3(BJ)": -0.87, "rev-vdW-DF2": -0.56, "RPBE": -0.07, "ωB97M-V": -0.74}, {"member": "(111)A-2×2", "r²SCAN+rVV10": -0.47, "HSE06-D3(BJ)": -0.59, "rev-vdW-DF2": -0.36, "RPBE": 0.0, "ωB97M-V": -0.48}], "agreement": {"margin": 0.03, "all methods but RPBE": {"on_each_member's_sign": {"agree": 3, "disagree": 0}, "on_each_pair's_order": {"agree": 3, "disagree": 0}}, "all methods": {"on_each_member's_sign": {"agree": 1, "disagree": 1, "too_close_to_tell": 1}, "on_each_pair's_order": {"agree": 3, "disagree": 0}}, "HSE06-D3(BJ) against r²SCAN+rVV10": {"on_each_member's_sign": {"agree": 3, "disagree": 0}, "on_each_pair's_order": {"agree": 3, "disagree": 0}, "mean_difference": -0.143, "mean_absolute_difference_as_percent_of_the_mean_size": 29.7, "mean_absolute_difference_in_changes_between_members_as_percent_of_their_mean_size": 11.9}, "rev-vdW-DF2 against r²SCAN+rVV10": {"on_each_member's_sign": {"agree": 3, "disagree": 0}, "on_each_pair's_order": {"agree": 3, "disagree": 0}, "mean_difference": 0.1, "mean_absolute_difference_as_percent_of_the_mean_size": 20.7, "mean_absolute_difference_in_changes_between_members_as_percent_of_their_mean_size": 21.4}, "ωB97M-V against r²SCAN+rVV10": {"on_each_member's_sign": {"agree": 2, "disagree": 0}, "on_each_pair's_order": {"agree": 1, "disagree": 0}, "mean_difference": -0.025, "mean_absolute_difference_as_percent_of_the_mean_size": 4.3, "mean_absolute_difference_in_changes_between_members_as_percent_of_their_mean_size": 13.0}, "RPBE against r²SCAN+rVV10": {"on_each_member's_sign": {"agree": 1, "disagree": 1, "too_close_to_tell": 1}, "on_each_pair's_order": {"agree": 3, "disagree": 0}, "mean_difference": 0.513, "mean_absolute_difference_as_percent_of_the_mean_size": 106.2, "mean_absolute_difference_in_changes_between_members_as_percent_of_their_mean_size": 45.2}}}, {"quantity": "the reaction energy, in eV", "methods_and_checks": ["Plane-wave PAW DFT on slabs in the DFT code, with no zero-point terms. A learned potential proposed the structures, r²SCAN+rVV10 converged them, and any other method is a single point on those. This sort of step hasn't been checked against measurements. Where 17 of our saddles' energies from the gas were set against experiments, mostly for small molecules on silicon and metals, r²SCAN+rVV10 was off by 0.38 eV on average (70% of their mean size), and too low in 16. On the same structures the error was 0.30 eV (55%) in rev-vdW-DF2, 0.28 eV (51%) in RPBE. RPBE has no dispersion term, so can put a state that dispersion binds, as it does a large adsorbed molecule, far too high. The methods' agreement is therefore also counted without it."], "members": [{"member": "(001)-2×4 with mixed dimers", "note": "In HSE06-D3(BJ) another of its products lies lower.", "r²SCAN+rVV10": -1.16, "HSE06-D3(BJ)": -1.23, "rev-vdW-DF2": -1.12, "RPBE": -1.1}, {"member": "(110)", "r²SCAN+rVV10": -1.12, "HSE06-D3(BJ)": -1.23, "rev-vdW-DF2": -1.09, "RPBE": -1.01, "ωB97M-V": -1.08}, {"member": "(111)A-2×2", "r²SCAN+rVV10": -1.16, "HSE06-D3(BJ)": -1.25, "rev-vdW-DF2": -1.12, "RPBE": -1.09, "ωB97M-V": -1.12}], "agreement": {"margin": 0.03, "all methods but RPBE": {"on_each_member's_sign": {"agree": 3, "disagree": 0}, "on_each_pair's_order": {"agree": 0, "disagree": 0, "too_close_to_tell": 3}}, "all methods": {"on_each_member's_sign": {"agree": 3, "disagree": 0}, "on_each_pair's_order": {"agree": 0, "disagree": 0, "too_close_to_tell": 3}}, "HSE06-D3(BJ) against r²SCAN+rVV10": {"on_each_member's_sign": {"agree": 3, "disagree": 0}, "on_each_pair's_order": {"agree": 0, "disagree": 0, "too_close_to_tell": 3}, "mean_difference": -0.09, "mean_absolute_difference_as_percent_of_the_mean_size": 7.8, "mean_absolute_difference_in_changes_between_members_as_percent_of_their_mean_size": null}, "rev-vdW-DF2 against r²SCAN+rVV10": {"on_each_member's_sign": {"agree": 3, "disagree": 0}, "on_each_pair's_order": {"agree": 0, "disagree": 0, "too_close_to_tell": 3}, "mean_difference": 0.0367, "mean_absolute_difference_as_percent_of_the_mean_size": 3.2, "mean_absolute_difference_in_changes_between_members_as_percent_of_their_mean_size": null}, "ωB97M-V against r²SCAN+rVV10": {"on_each_member's_sign": {"agree": 2, "disagree": 0}, "on_each_pair's_order": {"agree": 1, "disagree": 0}, "mean_difference": 0.04, "mean_absolute_difference_as_percent_of_the_mean_size": 3.5, "mean_absolute_difference_in_changes_between_members_as_percent_of_their_mean_size": 0.0}, "RPBE against r²SCAN+rVV10": {"on_each_member's_sign": {"agree": 3, "disagree": 0}, "on_each_pair's_order": {"agree": 2, "disagree": 0, "too_close_to_tell": 1}, "mean_difference": 0.08, "mean_absolute_difference_as_percent_of_the_mean_size": 7.0, "mean_absolute_difference_in_changes_between_members_as_percent_of_their_mean_size": null}}}]}